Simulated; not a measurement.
{"formula": "Rh2Pd2Pt", "space_group": "Cmcm", "property": "plasma frequency and Fermi velocity", "method": {"name": "r²SCAN", "program": "The DFT code and BoltzTraP2 26.3.1", "known_error": "In our tests on 28 metals, its plasma frequencies missed the measured ones by 13% in the median and were mostly too high, most of all in the magnets Fe and FeSn, at 1.7 and 2.6 times the measured."}, "notes": ["The sums over the Fermi surface are at 300 K, without spin–orbit coupling. The plasma frequency is Drude's, unscreened. All electrons are taken to have one mean free path λ, which isn't calculated. Correlations that make electrons heavier are left out."], "caution": "Some of these results are doubtful; see the notes after them.", "values": {"plasma_frequency_eV": 5.6, "rms_fermi_velocity_1e5_m_per_s": 3.44, "resistivity_times_mean_free_path_1e-16_ohm_m2": 6.25, "lowest_plasma_frequency_eV": 4.57, "highest_plasma_frequency_eV": 6.25, "resistivity_times_mean_free_path_along_best_axis_1e-16_ohm_m2": 5.13, "resistivity_times_mean_free_path_along_worst_axis_1e-16_ohm_m2": 10.1}, "structure": {"cell": {"a": 3.864, "b": 19.467, "c": 3.858}, "sites": [["Rh", "4c", 0, 0.1548, 0.25], ["Rh", "4c", 0, 0.7502, 0.25], ["Pd", "4c", 0, 0.5517, 0.25], ["Pd", "4c", 0, 0.9479, 0.25], ["Pt", "4c", 0, 0.3465, 0.25]], "relaxed_in": "r²SCAN", "starting_structure": "a calculated one from the Alexandria database"}, "ground_state": {"method": "r²SCAN", "program": "dft", "energy_above_hull_meV_per_atom": 17, "magnetic_order": "none"}, "notes_on_the_results": {"notes": ["The plasma frequency is 6.25 eV along a, 5.85 along c and 4.57 along b, with a root mean square of 5.60. On their own k-mesh, these sums have 1.47 states per eV and atom at the Fermi level.", "The resistivity times λ is 5.13 × 10⁻¹⁶ Ω m² along a, 5.40 along c and 10.1 along b, with a harmonic mean of 6.25.", "A check of the slopes at some points suggests that the interpolation makes the plasma frequency about 4% too low."]}, "run_times": {"this_property": ["r²SCAN single point with band energies (10 atoms, 280 k-points, bands at 96 k-points): 27 s on 4 vCPUs (AMD EPYC).", "r²SCAN single point with band energies, 30 runs (10 atoms, 280 k-points): from 16 s to 30 s (both of those: bands at 814 k-points) on 16 vCPUs (AMD EPYC), summing to 11 min.", "BoltzTraP2, band interpolation and Boltzmann transport, 4 runs (10 atoms): from 10 s (15 bands, 96 irreducible k-points) to 28 s (16 bands, 1,629 irreducible k-points) on 4 vCPUs, summing to 64 s.", "BoltzTraP2, band interpolation and Boltzmann transport, 2 runs (10 atoms, 16 bands): 68 s (4,416 irreducible k-points) and 7.8 min (12,213 irreducible k-points) on 32 vCPUs.", "Together these used 7.8 vCPU-hours."]}}